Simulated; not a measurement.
{"formula": "CsYHgSe3", "space_group": "Cmcm", "property": "the band gap as a Kohn–Sham gap plus an explicit derivative discontinuity", "method": {"name": "the GLLB-SC potential, starting from the crystal as relaxed in r²SCAN+rVV10", "program": "GPAW 26.7.0", "run_in": "GLLB-SC", "in_general": "Kuisma and colleagues' potential (2010) models exact exchange, and jumps when an electron is added. It runs self-consistently on the ground state's structure, in any antiferromagnetic order, without spin–orbit coupling. Against measured gaps (Tran and Blaha's list, 2017), at measured cells, ours err by 0.35 eV without bias for 29 common s–p semiconductors. They average 0.8 eV too high for 19 wide-gap insulators, and 0.9 too low for four copper(I) compounds. GPAW gives the levels and the discontinuity, and our own scripts find the band edges. Any check in JDFTx uses pseudopotentials from an atomic solver of our own, since it can't read GPAW's files."}, "structure": {"cell": {"a": 4.237, "b": 15.836, "c": 11.044}, "sites": [["Cs", "4c", 0, 0.2563, 0.25], ["Y", "4a", 0, 0, 0], ["Hg", "4c", 0, 0.549, 0.25], ["Se", "4c", 0, 0.9401, 0.25], ["Se", "8f", 0, 0.3777, 0.5401]], "relaxed_in": "r²SCAN+rVV10", "starting_structure": "a measured one from the Crystallography Open Database"}, "values": {"band_gap_in_GLLB-SC_in_eV": 2.58, "excess_of_the_least_direct_gap_over_the_band_gap_in_GLLB-SC_in_eV": 0}, "notes_on_the_results": {"notes": ["Band gap in GLLB-SC, by GPAW, on the structure that r²SCAN+rVV10 gave: 2.58 eV, direct, at Γ.", "The Kohn–Sham levels lie 1.80 eV apart, and the derivative discontinuity raises the empty ones by 0.78 eV.", "We made the PAW file for Hg afresh with GPAW's generator, in GLLB-SC, on a finer radial grid than the supplied one's and with a smaller sphere and a weaker filter on the projectors. In GLLB-SC it's untested against an all-electron program.", "Band gap in r²SCAN+rVV10 itself, by our DFT code in the ground state: 1.84 eV, direct, at Γ."]}, "run_times": {"this_calculation": ["GPAW, GLLB-SC ground state and band-edge search, with the making of its PAW files (12 atoms, 24 k-points): 6.5 min on 16 vCPUs (AMD EPYC)."]}}